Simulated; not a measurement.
{"series": "Core levels after a step on hydroxylated monoclinic HfO₂(-111), with 2.3 terminal OH and 2.3 bridging OH per nm²: VOL₃ binds at O–H and loses L as HL", "what_changes": "the ligand L", "about": "These values are gathered from the members' own records, and the series may have further members that aren't given here. A pair of members is compared in the methods that have both. The methods disagree on it if two put it in opposite orders, each by more than any stated margin, and it's otherwise too close to tell if one is within that margin. Signs are counted likewise. A percentage is null where the mean size is within the margin. Agreement between methods doesn't show that they're right.", "quantities": [{"quantity": "V 2p3/2 binding energy from the clean face's vacuum level, in eV", "methods_and_checks": ["Plane-wave PAW DFT in VASP 6.6.1, as the difference of total energies with and without a core hole, corrected on a surface for the hole's periodic images. Each functional takes the same structure, which r²SCAN+rVV10 in our DFT code relaxed, mostly from a learned potential's proposal. Each element's binding energies are tied to one measured line, so the functionals' agreement on their size shows little, and it's their changes between members that test them. The runs have a frozen core, and on our test molecules r²SCAN's 2p shifts of Al, Si, P and S were on average 6 to 7% larger than all-electron PySCF's, by up to 0.6 eV, and some metals' were off by as large a share or more. A small shift whose initial- and final-state parts nearly cancel can be off by a larger one. A member with unlike atoms of an element gives the sort that its note names. Unless the quantity names an element, that atom can be of another element from one member to the next, as the one that binds comes first. Outside metals each face has its own zero, its vacuum level, so a change of binding energy between faces includes that of their potentials, and spectra wouldn't show it as it stands. Members can differ in their site and coverage, and their own records have the known errors."], "members": [{"member": "Cl", "note": "2p3/2 of V in Cl2OV, bonded to O and 2 Cl, and to 2 O of the surface; its own record has a doubt; its sort is unchecked against measurements. Its energy was slow to settle, probably as electrons drifted into a level that the hole pulls down, so every functional's value may include some or all of that transfer.", "r²SCAN": 522.32, "HSE06": 522.54, "PBEsol": 521.78}, {"member": "OiPr", "note": "2p3/2 of V in C6H14O3V, bonded to 3 O, and to 2 O of the surface; its own record has a doubt; its sort is unchecked against measurements. Its energy was slow to settle, probably as electrons drifted into a level that the hole pulls down, so every functional's value may include some or all of that transfer.", "HSE06": 522.25, "PBEsol": 521.5}]}, {"quantity": "O 1s binding energy from the clean face's vacuum level, in eV", "methods_and_checks": ["Plane-wave PAW DFT in VASP 6.6.1, as the difference of total energies with and without a core hole, corrected on a surface for the hole's periodic images. Each functional takes the same structure, which r²SCAN+rVV10 in our DFT code relaxed, mostly from a learned potential's proposal. Each element's binding energies are tied to one measured line, so the functionals' agreement on their size shows little, and it's their changes between members that test them. The runs have a frozen core, and on our test molecules r²SCAN's 2p shifts of Al, Si, P and S were on average 6 to 7% larger than all-electron PySCF's, by up to 0.6 eV, and some metals' were off by as large a share or more. A small shift whose initial- and final-state parts nearly cancel can be off by a larger one. A member with unlike atoms of an element gives the sort that its note names. Unless the quantity names an element, that atom can be of another element from one member to the next, as the one that binds comes first. Outside metals each face has its own zero, its vacuum level, so a change of binding energy between faces includes that of their potentials, and spectra wouldn't show it as it stands. Members can differ in their site and coverage, and their own records have the known errors."], "members": [{"member": "Cl", "note": "1s of O in Cl2OV, bonded to V, and to Hf of the surface; its sort is unchecked against measurements", "r²SCAN": 535.79, "HSE06": 535.87, "PBEsol": 535.85}, {"member": "OiPr", "note": "1s of O in C6H14O3V, bonded to C and V, and to Hf of the surface; its sort is unchecked against measurements", "r²SCAN": 536.69, "HSE06": 536.71, "PBEsol": 536.77}], "agreement": {"margin": 0.1, "all methods": {"on_each_member's_sign": {"agree": 2, "disagree": 0}, "on_each_pair's_order": {"agree": 1, "disagree": 0}}, "HSE06 against r²SCAN": {"on_each_member's_sign": {"agree": 2, "disagree": 0}, "on_each_pair's_order": {"agree": 1, "disagree": 0}, "mean_difference": 0.05, "mean_absolute_difference_as_percent_of_the_mean_size": 0.0, "mean_absolute_difference_in_changes_between_members_as_percent_of_their_mean_size": 6.7}, "PBEsol against r²SCAN": {"on_each_member's_sign": {"agree": 2, "disagree": 0}, "on_each_pair's_order": {"agree": 1, "disagree": 0}, "mean_difference": 0.07, "mean_absolute_difference_as_percent_of_the_mean_size": 0.0, "mean_absolute_difference_in_changes_between_members_as_percent_of_their_mean_size": 2.2}}}, {"quantity": "shift from the substrate's own line, of a surface atom that the species has changed, in eV", "methods_and_checks": ["Plane-wave PAW DFT in VASP 6.6.1, as the difference of total energies with and without a core hole, corrected on a surface for the hole's periodic images. Each functional takes the same structure, which r²SCAN+rVV10 in our DFT code relaxed, mostly from a learned potential's proposal. Each element's binding energies are tied to one measured line, so the functionals' agreement on their size shows little, and it's their changes between members that test them. The runs have a frozen core, and on our test molecules r²SCAN's 2p shifts of Al, Si, P and S were on average 6 to 7% larger than all-electron PySCF's, by up to 0.6 eV, and some metals' were off by as large a share or more. A small shift whose initial- and final-state parts nearly cancel can be off by a larger one. A member with unlike atoms of an element gives the sort that its note names. Unless the quantity names an element, that atom can be of another element from one member to the next, as the one that binds comes first. Outside metals each face has its own zero, its vacuum level, so a change of binding energy between faces includes that of their potentials, and spectra wouldn't show it as it stands. Members can differ in their site and coverage, and their own records have the known errors."], "members": [{"member": "Cl", "note": "4f7/2 of surface Hf bonded to 6 O, and to O of the species; its sort is unchecked against measurements", "r²SCAN": 0.11, "HSE06": 0.13, "PBEsol": 0.11}, {"member": "OiPr", "note": "4f7/2 of surface Hf bonded to 6 O, and to O of the species; its sort is unchecked against measurements", "r²SCAN": 0.14, "HSE06": 0.16, "PBEsol": 0.13}], "agreement": {"margin": 0.1, "all methods": {"on_each_member's_sign": {"agree": 2, "disagree": 0}, "on_each_pair's_order": {"agree": 0, "disagree": 0, "too_close_to_tell": 1}}, "HSE06 against r²SCAN": {"on_each_member's_sign": {"agree": 2, "disagree": 0}, "on_each_pair's_order": {"agree": 0, "disagree": 0, "too_close_to_tell": 1}, "mean_difference": 0.02, "mean_absolute_difference_as_percent_of_the_mean_size": 16.0, "mean_absolute_difference_in_changes_between_members_as_percent_of_their_mean_size": null}, "PBEsol against r²SCAN": {"on_each_member's_sign": {"agree": 2, "disagree": 0}, "on_each_pair's_order": {"agree": 0, "disagree": 0, "too_close_to_tell": 1}, "mean_difference": -0.005, "mean_absolute_difference_as_percent_of_the_mean_size": 4.0, "mean_absolute_difference_in_changes_between_members_as_percent_of_their_mean_size": null}}}]}